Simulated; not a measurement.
{"formula": "Cs3Sr2UTe6", "space_group": "C2/m", "property": "effective masses", "method": {"name": "r²SCAN+rVV10 without spin–orbit coupling or phonons, as the bare bands' conductivity masses, averaged over each edge's carriers at 300 K", "program": "The DFT code and BoltzTraP2 26.3.1"}, "notes": ["A carrier's mass is the harmonic mean over directions.", "The distance to the next band is the least at one k-point, among the states within 0.1 eV of the edge.", "The masses are averaged over magnetic domains.", "The moments are held in their order, which a real crystal may have lost at 300 K. Another order, even of nearly the same energy, can halve or double a heavy mass.", "In reality an actinide's 5f bands are much changed by spin–orbit coupling and by correlation, which are left out, so the figures for any edge that is made of them are only a rough guide.", "The remaining notes are on the crystal's structure and ground state.", "A partly filled 5f shell has several states in r²SCAN, and a calculation can end in one that is up to 0.1 eV per atom above the lowest, with another gap and another ranking of the magnetic orders.", "The ground state's moments on uranium are the spins alone, without the orbital moments that spin–orbit coupling brings. The real moments on uranium, and their order, may be quite different, or they may vanish.", "With moments on an open 5f shell, the gap in r²SCAN+rVV10 was typically one to two thirds of HSE06's in our tests, both without spin–orbit coupling, which may narrow them.", "r²SCAN+rVV10 can choose the wrong magnetic order, or give one to a crystal that really has none."], "caution": "Some of these results are doubtful; see the notes after them.", "structure": {"cell": {"a": 8.166, "b": 14.097, "c": 9.206, "beta": 107.03}, "sites": [["Cs", "2a", 0, 0, 0], ["Cs", "4g", 0, 0.3224, 0], ["Sr", "4h", 0, 0.1651, 0.5], ["U", "2d", 0, 0.5, 0.5], ["Te", "4i", 0.2643, 0, 0.7006], ["Te", "8j", 0.2169, 0.3475, 0.6948]], "relaxed_in": "r²SCAN+rVV10", "starting_structure": "a calculated one from the Alexandria database"}, "values": {"electron_mass_mₑ": 4.7, "electron_masses_by_direction_mₑ": {"along b": 2.5, "at 3° from a": 6.1, "at 3° from the normal to the ab plane": 15}, "electron_density_of_states_mass_mₑ": 5.1, "effective_density_of_conduction_states_at_300_K_per_cm3": 2.9e+20, "distance_to_the_next_conduction_band_of_its_spin_eV": 0.0, "hole_mass_mₑ": 3.8, "hole_masses_by_direction_mₑ": {"along b": 3.1, "at 7° from the normal to the bc plane": 3.3, "at 7° from c": 5.7}, "hole_density_of_states_mass_mₑ": 4.9, "effective_density_of_valence_states_at_300_K_per_cm3": 2.7e+20, "distance_to_the_next_valence_band_of_its_spin_eV": 0.0}, "ground_state": {"method": "r²SCAN+rVV10", "program": "dft", "energy_above_hull_meV_per_atom": 6, "magnetic_order": "antiferromagnetic"}, "notes_on_the_results": {"notes": ["The magnetic cell is twice as large as the crystal's primitive cell. That folds the bands, so the next band can be the same one, brought from another wavevector."], "on_the_method": {"known_error": "We have no test on magnets or on bands as narrow as its electrons' and holes', whose masses depend strongly on the functional, and whose real carriers often hop as small polarons."}}, "run_times": {"this_property": ["r²SCAN+rVV10 single point with band energies, 6 runs (24 atoms, 48 k-points, spin-polarised): from 42 s (bands at 1 k-point) to 9.7 min (bands at 320 k-points) on 16 vCPUs, summing to 23 min.", "BoltzTraP2, band interpolation and Boltzmann transport (24 atoms, 28 bands, 533 irreducible k-points): 8 s on 4 vCPUs (AMD EPYC).", "Together these used 6.3 vCPU-hours."]}}